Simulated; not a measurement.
{"reaction": "BH3(NMe3) → BH3 + NMe3", "what": "Loss of NMe3 from trihydrido(trimethylamine)boron as a neutral molecule, in the gas", "ligands": {"NMe3": "trimethylamine"}, "about": "Each species is calculated as one uncharged molecule in vacuum, in its lowest form found, whatever its form in a real solid, liquid or vapour. Molecules are chosen to fill series, and some have never been made.", "series": ["Loss of NMe3 from MH3(NMe3) as a neutral molecule, in the gas", "Loss of L from BH3L as a neutral molecule, in the gas", "Loss of NMe3 from B(NMe3)Z3 as a neutral molecule, in the gas"], "method": {"program": "The DFT code, in Gaussian basis sets, with all electrons and scalar relativity (X2C).", "structures": "Shapes, conformers and spins were searched with the learned potential OrbMol-v2. The lowest few of each spin were then relaxed in PBE0-D3(BJ), which also gave the harmonic vibrations. That used x2c-TZVPPall on C and H, and the energies' basis on other atoms.", "energies": "Single points on those structures, each with a search for lower electronic states, in x2c-TZVPPall (quadruple zeta from K on) with added diffuse functions, and with no counterpoise correction. Open shells are unrestricted, and so is a singlet where that lowers it. Each species has the spin that is lowest in ωB97M-V, which is the main method. ωB97M(2) is a double hybrid.", "CCSD(T)": "On restricted Hartree–Fock orbitals, in x2c-TZVPPall, plus MP2's change on going to x2c-QZVPPall with added diffuse functions. Hf to Hg instead have cc-pwCVTZ-PP and cc-pwCVQZ-PP, with core potentials. The valence is correlated, with any shells just under it, and the rest is frozen. It isn't extrapolated to a complete basis.", "thermal_terms": "An ideal gas at 1 bar, of rigid rotors with PBE0-D3(BJ)'s unscaled harmonic vibrations. The entropy of modes under about 100 cm⁻¹ is damped by Grimme's formula. Only one conformer counts, so entropies and free energies of floppy molecules are rough. All the methods share these terms, and the spin–orbit shift.", "charges_and_bond_orders": "Intrinsic charges and spin populations come from the DFT code's own form of intrinsic atomic orbitals, and bond orders are Wiberg–Mayer indices in similar orbitals.", "spin_orbit_coupling": "Only degenerate radicals' first-order lowering is counted, from their PBE0 orbitals, or for a free atom from the DFT code's built-in PBE atom."}, "check_against_measurements": "On 25 measured binding enthalpies of neutral ligands (mostly CO on transition metals, and amines and ethers on group 13), ωB97M-V is off by a mean of 13 kJ/mol (12%), and misses the marks that were set beforehand. Its changes between like molecules are 52% off, and 23 of the 27 clear ones have the right sign. The other methods' mean errors are PBE0-D3(BJ) 14% (a miss), r²SCAN-D4 17% (a miss), ωB97M(2) 27% (a miss), CCSD(T) 9.9% on 18. CCSD(T)'s leaves out 2 cases with a free Cu atom or opposed spins, withheld by a rule made after this check showed that such values can be far off.", "check_of_the_search": "Of 139 random reactions that were searched again, with 2.5 times the effort and other random starts, 0 of 263 species and 2 of 32 saddles came out over 4 kJ/mol lower. The largest fall in a barrier was 41 kJ/mol (13%). The reaction enthalpies moved by a mean of 0.1 kJ/mol (0.04%). That leaves out 1 whose repeat hadn't ended.", "products_less_reactants": {"enthalpy_at_298_K_kJ_per_mol": {"ωB97M-V": 154.5, "PBE0-D3(BJ)": 160.6, "r²SCAN-D4": 159.2, "ωB97M(2)": 158.7, "CCSD(T)": 156.0}, "agreement": "The 5 values agree on its sign. They span 6 kJ/mol, or 4% of ωB97M-V's.", "its_parts_kJ_per_mol": {"ωB97M-V electronic energy": 170.5, "spin–orbit shift": 0.0, "PBE0-D3(BJ) zero-point energy": -22.3, "heating to 298 K": 6.3}, "PBE0-D3(BJ)_entropy_at_298_K_J_per_mol_K": 161, "ωB97M-V_Gibbs_energy_at_1_bar_kJ_per_mol": {"298 K": 107, "500 K": 74, "700 K": 42}, "D3(BJ)_dispersion's_part_of_PBE0's_value_kJ_per_mol": 10.9}, "the_broken_bond_in_PBE0-D3(BJ)": {"ligand": "NMe3", "distances_Å": {"B–N": 1.63}, "bond_order": 0.73, "relaxed_force_constant_N_per_m": 209, "ligand's_intrinsic_charge_e": 0.48, "ligand's_Bader_charge_e": 0.06, "electronic_energy_to_part_the_unrelaxed_fragments_kJ_per_mol": 242, "their_relaxation_afterwards_kJ_per_mol": {"the rest": -60, "the ligand": -6}}, "ceilings_on_the_rate": {"method": "A rough ceiling, as no path was searched: the equilibrium constant, times the rate at which the two products would rejoin if every collision of hard spheres 5 Å across did so, and at most kT/h. A barrier to rejoining, a change of spin or the need to line up makes the real rate lower, perhaps by powers of ten. It's the forward rate alone, in the high-pressure limit, so a small molecule at a reactor's pressure can be far slower, and a surface far faster. The rates aren't checked against measurements, and an error of 10 kJ/mol changes one 8-fold at 300 °C. The methods share their entropies, whose error can be tenfold too, and isn't in the spread.", "200 °C": {"log10_of_the_rate_per_s": {"ωB97M-V": 1.4, "PBE0-D3(BJ)": 0.7, "r²SCAN-D4": 0.9, "ωB97M(2)": 1.0, "CCSD(T)": 1.2}, "spread_across_methods_in_powers_of_ten": 0.7, "in_ωB97M-V": {"set_by": "the products' parting", "ΔH_kJ_per_mol": 154, "log10_of_the_prefactor_of_exp(−ΔH/RT)_per_s": 18.5}}, "300 °C": {"log10_of_the_rate_per_s": {"ωB97M-V": 4.3, "PBE0-D3(BJ)": 3.8, "r²SCAN-D4": 3.9, "ωB97M(2)": 4.0, "CCSD(T)": 4.2}, "spread_across_methods_in_powers_of_ten": 0.6, "in_ωB97M-V": {"set_by": "the products' parting", "ΔH_kJ_per_mol": 154, "log10_of_the_prefactor_of_exp(−ΔH/RT)_per_s": 18.4}}, "400 °C": {"log10_of_the_rate_per_s": {"ωB97M-V": 6.4, "PBE0-D3(BJ)": 5.9, "r²SCAN-D4": 6.0, "ωB97M(2)": 6.1, "CCSD(T)": 6.3}, "spread_across_methods_in_powers_of_ten": 0.5, "in_ωB97M-V": {"set_by": "the products' parting", "ΔH_kJ_per_mol": 153, "log10_of_the_prefactor_of_exp(−ΔH/RT)_per_s": 18.3}}}, "species": [{"species": "BH3(NMe3)", "name": "trihydrido(trimethylamine)boron", "formula": "C3H12BN", "spin": "singlet", "starts_relaxed": {"by the learned potential": 32, "by DFT, until clearly higher": 1}, "in_PBE0-D3(BJ)": {"bonds_to_the_centre": [{"ligand": "H", "count": 3, "distances_Å": {"B–H": 1.214}, "bond_order": 0.98, "relaxed_force_constant_N_per_m": 328, "ligand's_intrinsic_charge_e": -0.02}, {"ligand": "NMe3", "count": 1, "distances_Å": {"B–N": 1.63}, "bond_order": 0.73, "relaxed_force_constant_N_per_m": 209, "ligand's_intrinsic_charge_e": 0.48}], "angles_degrees": {"H–B–H": [113], "H–B–N": [106]}, "centre's_charge_e": {"intrinsic": -0.41, "Bader": 1.84}, "dipole_moment_D": 4.9, "highest_filled_level_eV": -7.68, "orbital_gap_eV": 7.3, "zero_point_energy_kJ_per_mol": 406.9, "entropy_at_298_K_J_per_mol_K": 315, "strongest_harmonic_infrared_bands_[cm⁻¹,km/mol]": [[882, 48], [1185, 101], [2421, 72], [2480, 420], [3057, 63]], "atoms_Å": "B 0.000 0.000 0.000; H -1.199 -0.079 -0.171; H 0.402 -0.731 0.882; H 0.633 -0.107 -1.030; C 1.710 1.706 0.764; N 0.270 1.518 0.528; C -0.465 1.739 1.783; C -0.191 2.479 -0.485; H 2.039 0.980 1.503; H 2.241 1.525 -0.168; H 1.909 2.721 1.119; H -0.125 1.012 2.517; H -0.295 2.754 2.152; H -1.525 1.581 1.597; H -0.017 3.504 -0.148; H 0.350 2.294 -1.411; H -1.252 2.318 -0.661"}}, {"species": "BH3", "name": "borane", "formula": "H3B", "spin": "singlet", "starts_relaxed": {"by the learned potential": 16, "by DFT, until clearly higher": 3}, "in_PBE0-D3(BJ)": {"bonds_to_the_centre": [{"ligand": "H", "count": 3, "distances_Å": {"B–H": 1.193}, "bond_order": 1.0, "relaxed_force_constant_N_per_m": 381, "ligand's_intrinsic_charge_e": 0.03}], "angles_degrees": {"H–B–H": [120]}, "centre's_charge_e": {"intrinsic": -0.08, "Bader": 1.89}, "dipole_moment_D": 0.0, "highest_filled_level_eV": -9.92, "orbital_gap_eV": 7.94, "zero_point_energy_kJ_per_mol": 68.6, "entropy_at_298_K_J_per_mol_K": 188, "strongest_harmonic_infrared_bands_[cm⁻¹,km/mol]": [[1148, 78], [1192, 23], [2695, 246]], "atoms_Å": "B 0.000 0.000 0.000; H 0.316 -0.720 -0.897; H -0.012 1.182 -0.160; H -0.305 -0.462 1.056"}}, {"species": "NMe3", "name": "trimethylamine", "formula": "C3H9N", "smiles": "CN(C)C", "spin": "singlet"}], "run_times": ["search over shapes, conformers and spins, with the learned potential OrbMol-v2, 3 runs (4 to 17 atoms): 13 to 45 s each on 4 vCPUs (AMD EPYC, Intel Xeon).", "PBE0-D3(BJ) relaxations and vibrations, in the DFT code, 3 runs (4 to 17 atoms): 7 to 37 s each on 4 vCPUs (AMD EPYC).", "single points in four functionals, with PBE0's charges and bond orders, in the DFT code, 3 runs (4 to 17 atoms): 12 to 60 s each on 4 vCPUs (AMD EPYC).", "CCSD(T) in a triple-zeta basis, and MP2 in a quadruple-zeta one, in the DFT code (17 atoms): 53 s on 16 vCPUs (AMD EPYC).", "CCSD(T) in a triple-zeta basis, and MP2 in a quadruple-zeta one, in the DFT code (4 atoms): 3 s on 4 vCPUs (AMD EPYC).", "CCSD(T) in a triple-zeta basis, and MP2 in a quadruple-zeta one, in the DFT code (13 atoms): 22 s on 8 vCPUs (AMD EPYC).", "PBE0-D3(BJ) single points of the two unrelaxed fragments, in the DFT code (4 atoms): 6 s on 4 vCPUs (AMD EPYC)."]}